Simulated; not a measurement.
{"film": "amorphous InGaZnO₄ (cooled at 3 K/ps)", "defect": "one added H", "method": "Plane-wave PAW DFT in VASP 6.6.1, with the potentials In_d, Ga_d_GW, Zn, O and H, at 450 eV, in a periodic amorphous cell of about 72 metal atoms, made self-consistent at the one k-point (¼, ¼, ¼). Each run begins with a rough one in PBEsol, which in a charged cell gives a BRMIX warning, as it starts from neutral atoms. Every run is a single point at a structure that r²SCAN relaxed in our DFT code, in a cell that a learned potential had quenched. A defect's structure is a minimum from a search about one site. It needn't be the lowest there, nor its charge the stable one. The cell has one defect for about 100 O, and a uniform background cancels any charge. Its O are matched to the perfect film's by the least movement, which also names any vacant site, and a distance from the defect is from the nearest of that site and its H. r²SCAN and LAK are meta-GGAs, and HSE06 is a screened hybrid. A quadrupole coupling, as NMR sees it, is C_Q = eQV_zz/h, where V_zz is the largest principal value in size of the electric field gradient at the nucleus, with the atoms at rest and no spin. η is that tensor's asymmetry, from 0 to 1, and near 1 the sign of C_Q means little. Q is 2.85783 for ²H, −25.58 for ¹⁷O, 772 for ¹¹⁵In, 107 for ⁷¹Ga and 122 for ⁶⁷Zn, in mb (Pyykkö, Mol. Phys. 116, 1328, 2018), the last good to 8%. The cores are frozen, so their polarisation is left out. The atoms described are any H, any hydroxyl's O, the nearest metal to any H on metal and, where electrons are trapped, the nearby metal or pair of metals whose spheres gain most s electrons in r²SCAN. Beside an H, those must also match the metals that hold the electrons in our DFT code. If that leaves no O or no metal, the most changed one is added, which is that within 4 Å whose 1s level the defect moves most, up or down. In, Ga and Zn count as bonded to O within 2.65, 2.35 and 2.5 Å, and to H within 2.45, 2.2 and 2.25, and H to O within 1.3.", "film's_making": "The film is modelled by 8 cubic, periodic and stoichiometric cells of 168 atoms, with no surface and no hydrogen of their own. A learned potential cooled each from a melt, at 3 K/ps from 1,900 to 700 K, at no pressure. r²SCAN relaxed the cells to zero pressure, though a cube keeps a shear stress of about 1 GPa, and aged them: it put a vacancy (neutral, and +2) or a proton at each O, or a hydride beside each metal atom, relaxed, undid that and relaxed again, and kept any form that was over 0.04 eV lower with no O–O or metal–metal bond. A wider search can still find lower ones. A sputtered or ALD film isn't made so, and its structure may differ.", "known_errors": "Against PySCF's r²SCAN with all electrons in 11 small molecules, the gradients at In, Ga and Zn were on average 10 to 12% too small with the usual potentials, and 2 to 4% with semicore ones, which free the next s and p shells. With either they were about 4% too small at O, and 3% too large at H. In four cells of amorphous InGaZnO₄, semicore potentials raised In's by 10%, Ga's by 9% and Zn's by 4%. No value here is corrected for that. In five defects' cells with the usual potentials, a cutoff of 600 eV or four k-points moved an element's in r²SCAN by under 1% on average. No larger cell was tried, and no second code has repeated a film.", "lab_check": "Against seven measured couplings of Zn, Ga and O in crystalline oxides and hydroxides, r²SCAN's median miss was 20%, which misses our bar of 15%, LAK's 20% and HSE06's 18%. r²SCAN's were 20 to 26% too small at three Ga, 43% at the one Zn, and up to 17% too large at three O. With semicore potentials, which we tried afterwards, its median miss was 18%. We found none at In or H, or in a film.", "series": "Quadrupole couplings: added H atoms in amorphous InGaZnO₄ (cooled at 3 K/ps)", "cell": {"name": "cell 2, site 106", "atoms_with_no_defect": "In24 Ga24 Zn24 O96", "side_Å": 12.95, "film's_density_g/cm³": 5.88}, "charge": "−1", "hydrogen_is": "a hydroxyl", "atoms_within_4_Å_of_the_defect_or_described_below,_by_their_numbers_in_this_cell,_xyz_in_Å": "H 168: 0.00 0.00 0.00; O 127: -0.58 0.73 -0.24; Ga 29: -2.06 0.42 -1.53; Ga 39: -1.45 1.77 1.29; O 144: -1.75 0.04 2.20; O 88: 1.20 0.78 -2.64; O 118: 0.25 1.91 2.40; Zn 63: -0.02 2.84 -1.22; Zn 69: 0.03 -0.01 3.12; Zn 68: -2.64 -1.29 1.17; O 106: -2.76 -1.28 -0.85; In 17: 0.80 -1.30 -2.83; O 91: 2.23 -0.44 2.31; O 84: -1.24 -0.51 -2.98; O 152: 1.91 2.83 -0.48; Ga 38: 2.61 1.51 -1.73; O 153: 0.21 -2.46 2.46; O 139: -3.19 1.42 -0.30; O 81: -1.12 3.37 0.31; O 130: -1.62 2.13 -2.36; Ga 43: 1.39 -3.16 -0.93; Zn 65: -1.83 -2.99 -0.96; Zn 61: 2.04 2.56 1.65; Ga 31: 2.02 -2.27 2.18; O 161: 3.68 0.34 -0.87; O 99: 2.65 -2.89 0.55; Zn 50: 3.84 0.14 1.00", "about_this_form": ["Its H is bonded as at charge +1, and metals nearby trap the two further electrons. Except in Ga-rich films with no In, such forms nearly always lie over their site's form at +1 in HSE06, even with the Fermi level at the conduction edge.", "The film doesn't go back once this defect is undone, so its changes include a lasting rearrangement."], "nuclei": [{"nucleus": "²H of atom 168", "is": "a hydroxyl's H", "neighbours_(and_how_many_O_each_metal_has)": "nearest O at 0.963 and 2.81 Å; its O has Ga at 1.98 Å (5 O), Ga at 2.04 Å (5 O), Zn at 2.40 Å (5 O)", "C_Q_MHz": {"r²SCAN": 0.312, "LAK": 0.312, "HSE06": 0.313}, "η": {"r²SCAN": 0.04, "LAK": 0.04, "HSE06": 0.03}}, {"nucleus": "¹⁷O of atom 127", "is": "a hydroxyl's O", "neighbours_(and_how_many_O_each_metal_has)": "Ga at 1.98 Å (5 O), Ga at 2.04 Å (5 O), Zn at 2.40 Å (5 O); H at 0.963 Å", "from_the_defect_Å": 0.96, "in_the_perfect_film": "Ga at 1.84 Å (4 O), Zn at 1.98 Å (5 O), In at 2.07 Å (6 O)", "moved_from_there_Å": 3.08, "in_the_perfect_film_in_r²SCAN": {"C_Q_MHz": 4.32, "η": 0.39}, "C_Q_MHz": {"r²SCAN": -7.65, "LAK": -7.85, "HSE06": -7.66}, "η": {"r²SCAN": 0.51, "LAK": 0.47, "HSE06": 0.52}}, {"nucleus": "⁷¹Ga of atom 43", "is": "a metal with a share of the trapped electrons", "neighbours": "O at 1.86, 1.90 and 1.97 Å; nearest metal In at 2.72 Å", "from_the_defect_Å": 3.58, "in_the_perfect_film": "O at 1.82, 1.83, 1.84 and 1.90 Å; nearest metal Zn at 2.96 Å", "moved_from_there_Å": 0.41, "s_electrons_gained_in_r²SCAN": 0.1, "in_the_perfect_film_in_r²SCAN": {"C_Q_MHz": -17.2, "η": 0.99}, "C_Q_MHz": {"r²SCAN": -16.9, "LAK": -18.3, "HSE06": -17.7}, "η": {"r²SCAN": 0.46, "LAK": 0.42, "HSE06": 0.44}}, {"nucleus": "¹¹⁵In of atom 17", "is": "a metal with a share of the trapped electrons", "neighbours": "O at 2.13, 2.20, 2.23, 2.35 and 2.46 Å; nearest metal Ga at 2.72 Å", "from_the_defect_Å": 3.21, "in_the_perfect_film": "O at 2.07, 2.18, 2.21, 2.23, 2.25 and 2.25 Å; nearest metal Ga at 3.02 Å", "moved_from_there_Å": 0.25, "s_electrons_gained_in_r²SCAN": 0.1, "in_the_perfect_film_in_r²SCAN": {"C_Q_MHz": -139, "η": 0.89}, "C_Q_MHz": {"r²SCAN": -196, "LAK": -201, "HSE06": -211}, "η": {"r²SCAN": 0.61, "LAK": 0.61, "HSE06": 0.62}}], "other_atoms_within_4_Å": {"columns": "the atom (and its neighbours), its distance from the defect in Å, C_Q in MHz in the perfect film in r²SCAN, the same here in r²SCAN, LAK and HSE06, and η here in r²SCAN", "rows": ["Ga 29 (5 O) 2.60 29.3 28.2 28.7 29.0 0.27", "Ga 39 (5 O, was 4 O) 2.63 -26.6 22.9 23.3 23.5 0.66", "O 144 (InGaZn2, was GaZn2) 2.81 4.76 2.35 2.21 2.36 0.94", "O 88 (In2Ga, was In2GaZn) 3.00 4.40 5.43 5.03 5.65 0.44", "O 118 (GaZn3) 3.07 -2.87 -2.29 -2.24 -2.31 0.47", "Zn 63 (5 O) 3.09 -24.9 28.3 28.9 28.5 0.33", "Zn 69 (4 O, was 5 O) 3.12 -26.0 -28.9 -29.3 -30.2 0.95", "Zn 68 (4 O) 3.16 18.5 -19.8 -20.0 -20.7 0.80", "O 106 (InGaZn2) 3.16 1.65 1.96 1.87 2.06 0.39", "O 91 (Ga2Zn2) 3.24 -2.96 -3.19 -3.01 -3.36 0.15", "O 84 (In2GaZn) 3.27 2.80 3.83 3.63 3.95 0.39", "O 152 (Ga2Zn2) 3.45 3.37 2.83 2.71 2.93 0.57", "Ga 38 (4 O) 3.48 18.7 17.8 17.9 18.5 0.34", "O 153 (In2Ga, was In2GaZn) 3.49 2.74 2.46 2.30 2.56 0.79", "O 139 (InGaZn) 3.51 -2.91 -2.27 -2.18 -2.33 0.60", "O 81 (InGaZn) 3.56 3.19 -1.68 -1.60 -1.76 0.69", "O 130 (In2GaZn) 3.57 2.38 2.38 2.14 2.55 0.42", "Zn 65 (4 O, was 5 O) 3.64 15.4 33.0 33.6 33.2 0.51", "Zn 61 (4 O) 3.66 -6.8 8.9 9.1 9.2 0.80", "Ga 31 (4 O) 3.74 10.3 12.0 11.9 12.4 0.05", "O 161 (GaZn2) 3.80 5.69 5.40 4.95 5.59 0.36", "O 99 (Ga3) 3.96 6.36 6.25 5.85 6.47 0.12", "Zn 50 (4 O) 3.97 27.7 29.2 29.7 29.9 0.35"]}, "run_times": ["r²SCAN ground state, with core levels and field gradients, in VASP, 2 runs (168 to 169 atoms): 670 to 777 s each on 16 vCPUs (AMD EPYC, Intel Xeon).", "LAK ground state, with core levels and field gradients, in VASP (169 atoms): 809 s on 16 vCPUs (Intel Xeon).", "HSE06 ground state, with core levels and field gradients, in VASP (169 atoms): 2,480 s on 16 vCPUs (Intel Xeon)."]}